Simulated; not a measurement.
{"film": "ZrSi2", "face": "ZrSi₂(021)", "precursor": "ZrCp2Cl2", "co_reactants": ["Si2Cl6", "H2"], "abbreviations": {"CpH": "cyclopentadiene, C5H6", "Cp": "cyclopentadienyl, C5H5"}, "about": "A calculated cycle of thermal atomic layer deposition (ALD), in growth on one face of the film itself, so it says nothing of nucleation on another material. Its values are calculated, and use a measurement only where they say so. The precursor and the process may never have been tried, and volatility wasn't calculated. * marks an adsorbed species, (g) a gas and (s) a solid. Formulas show which atoms are joined, and no multiple bonds.", "caveat": "In rev-vdW-DF2's tests of this slab with Cl, CO and an adatom, a finer k-mesh than the energies' moved an energy of adsorption by up to 0.02 eV (1.3%), a wider cell (where the site was the same) by 0.03 eV (2.3%), and more held layers by 0.10 eV (7.1%), where the percentages are of those energies' mean size. By rev-vdW-DF2's static energies this ending would take up more Si even at the film's Si-poor limit, so a lone fragment here binds to a face that would probably be partly covered.", "series": ["Thermal ALD on ZrSi₂(021) with Si2Cl6 and then H2, in which the metal's precursor changes", "Thermal ALD on ZrSi₂(021) from ZrCp2Cl2, in which the co-reactant changes", "Thermal ALD from ZrCp2Cl2 and Si2Cl6 and then H2, in which the film or its face changes"], "conditions": "ZrCp2Cl2 at 10 Pa for 2 s, then Si2Cl6 at 100 Pa for 10 s, then H2 at 100 Pa for 10 s, each followed by 5 s in vacuum.", "method": {"slab": "The slab was cut from the crystal at rev-vdW-DF2's lattice (a = 3.698, b = 14.789, c = 3.674 Å), and is 8.9 Å thick, with its lowest 56% of atoms held and Si outermost. In rev-vdW-DF2 it had the lowest surface energy, by only 2.8%, of 36 endings of 9 low-index faces that aren't polar, each in its smallest cell, at chemical potentials midway between those of the film's equilibria with its two neighbouring solids.", "dft": "Plane-wave PAW DFT in our DFT code. Each adsorbed fragment and each step was calculated alone on a slab about 11 to 14 Å wide. Learned potentials proposed poses and paths, and rev-vdW-DF2 gave the structures and the adsorbates' harmonic vibrations. r²SCAN+rVV10, optB88-vdW and RPBE are single points on those. optB88-vdW is close kin to rev-vdW-DF2, so their agreement shows little. RPBE has no dispersion, and can leave a molecule unbound on those structures, which acts as a false barrier to its landing, so its kinetics means little for bulky precursors.", "network": "The steps were listed by rule: the loss of each ligand, the scissions of small fragments, chosen transfers of H and of ligands, and the ways to volatile products. A step outside that list may be faster. A metal complex or silane that any of our cycles doses is taken only in the pose in which it lands, even where a step makes it on the face. Some have a form that is lower by 0.2 to about 2 eV, so such a step can be far too slow. A larger ligand breaks down only by the one or two routes that a rough search with the learned potential PET-MAD found easiest, and takes H in one order. That choice matters: for one Ru precursor, adding other cycles' carbon fragments cut the growth 7 to 600 times, and the precursor's own deposition thousands of times.", "rates": "Harmonic transition-state theory, on the adsorbates' own modes less a saddle's lowest, with those under 50 cm⁻¹ raised to that, and ideal gases with their full entropy. There's no tunnelling, and equivalent paths count once. Diffusion and a molecule's landing in its adsorbed state are assumed to have no barrier. An atom joins or leaves a solid, with no barrier, as a bare adatom. On a flat face a lone one usually lies well above the solid, so the last ligand may leave more easily at a real step or island. A metal atom can also do so with one of the face's O, as at a kink, and in a further run with one halogen. Either can give etching, which may or may not be real. Where DFT's layers of a compound film's own elements, or of Al or Zn, gather into islands, atoms also pass straight between those and the solids, which can speed etching as well as growth, though a step's values are a lone adatom's. Other atoms first have to leave theirs.", "simulation": "Our own mean-field rate equations, with 15 sites a nm² and nothing fitted to measurements, ran from the clean face for up to 100 cycles. Residues can go on building up for thousands, so even a growth that isn't marked as still changing may later fall, or stop. By-products never return, one with a metal, Si or B but no C or H leaves no faster than its vapour pressure in that functional allows (where it isn't also a reactant, and the calculated solids and 100 Pa of O2 can make it up; RPBE's is often many powers of ten above the others', and can give false etching), and the face keeps its structure. In a cycle, residues stay on top and block the face, and a solid that their chemical potentials favour is only noted. The precursor was also run by itself, on the steps that all its cycles on this face share, and once more with its metal's carbides, nitrides, oxides and phosphides free to grow and one atomic layer of the film within reach. Any carbon of its own can also become graphite, with no barrier, in a third such run, and in no other. In those three its own O, and its N except on a nitride, are crowded as its other fragments are. No other solid has a surface of its own, so the model can miss the growth of an oxide that ends a real window. The cycles ended sooner only where they repeated exactly, or were very slow to integrate. Any others are marked as still changing if their deposit varied by over 5% plus 0.005 atoms a nm² in the last 30, unless they swing. A swing's mean can depend on the time steps. The metal and each calculated compound of the film's two elements can grow, with no barrier to nucleation or to mixing, though a bare metal atom reaches a compound only through its pure solid, and one atomic layer of the earlier film can react in each cycle, or in the whole of a reactant's run by itself. Many windows rest on that depth. Si or B that nothing takes up stays adsorbed, so its dose limits itself by assumption. Bare foreign adatoms that are under 1e-20 a site name no solid, unless the face also holds islands of them, or bare carbon chains.", "crowding": "A fragment's binding weakens as in DFT's layers of it, or of one with the same two or more atoms other than H, and steeply beyond the densest, which a small cell can make too sharp for a large ligand. Any other, and NH3, is raised by the layer's spreading pressure times its van der Waals footprint, and if it's volatile by at most its binding. Any attraction in DFT's layers is left out, unless single atoms gather into islands. A gas with a calculated vapour pressure counts as volatile above 1e-4 Pa, a sharp switch that can itself start or stop the growth. Only this cycle's own layers lend their curves, so another cycle on this face may crowd the same fragment differently. A molecule that may lie on top of the layer takes almost no room, so one that evaporates slowly can pile up past a layer. A metal complex's saddle is raised as its reactants are, and any other by the mean of its two sides. There are no hydrogen bonds between unlike species, so NH3 and H2O are hindered too much. In 5678 of our rev-vdW-DF2 calculations of a fragment or a saddle in a layer of another, made after this rule was chosen, the mean rise was 0.52 eV, and 0.80 eV by this rule, whose mean error was 0.50 eV (77% of the rises' mean size). 40% of those layers were of O, CO, Cl or F, and 75% on pure metals. A full layer can jam, since a step's products need their whole size in it, which can give a false lack of growth. Growth can be very sensitive to those sizes: making one residue 7% smaller cut one cycle's a hundredfold, and giving fragments that differ only in H their own sizes, in place of one, moved some onsets by over 200 K, in several functionals alike. The model also assumes that H crowds only H, that bare metal atoms crowd only each other, that a co-reactant's own O, N, halogen, Si, B, Al or Zn species crowd only each other (but for O beside a halide or oxide precursor), and that all the rest crowd each other. In DFT's layers those groups do crowd each other. The assumption stands in for a real layer's defects and for reactions on top of it, so the groups' amounts can add up to more than a real face holds. One further run has a single group. Where a layer was calculated in two cells, and its lone fragment binds more strongly in the wider one than in the narrower, that gain is left out, as is any smaller repulsion."}, "checks_against_measurements": ["This model missed our pass mark against published processes (70% of each outcome right, and temperatures within 50 K, better than guessing their median and 75% in order). So did an earlier version, whose cases guided its changes. It ran at its own doses, on flat faces, and is fitted to no case, but wasn't built blind to any. Growth counted, self-limited or not, at any temperature that the paper tried, unless one foreign solid stayed favoured. The figures are rev-vdW-DF2's. Its new cases are too few for a pass. Of 6 processes that grew the metal, it grew it in 3, but all of those are just old cases with one more dose. In 6 that grew an oxide or a nitride, it grew no metal, but nothing else either. For 7 precursors, its temperatures of decomposition were a mean 219 K from the published ones (42% of the absolute temperature; +162 K with its sign), or 120 K (23%; +40 K) if their carbon can become graphite, against 85 K for guessing their median. Many of the published ones are only upper bounds, and one is disputed. On the old cases, which are no test of the changes, it grew the metal in 19 of the 24 that did (RPBE in 4, and rev-vdW-DF2 in 2 if every adsorbate crowds every other), and wrongly in 3 of the 11 that didn't. It was off by 78 K (16%; +58 K) in 18 lowest reported temperatures of growth, against 47 K for guessing, and by 267 K (50%; +255 K) in 8 of decomposition, or 126 K (24%; +37 K) with graphite, against 86 K. Temperatures outside 50 to 650 °C count as those ends, and without graphite 9 of the 15 precursors didn't decompose below 650 °C. Most of the processes that grew the metal burn the ligands of Ru, Rh or Ir, and none confirms the model's growth from a chloride, or of a silicide or an aluminide.", "The model also missed our pass mark on published processes for Co, Cu, Ni, Pt, W and four nitrides, with no silicide or aluminide among them. They were listed beforehand, but the model was then changed after runs on closely related cycles, and a few weren't calculated. In rev-vdW-DF2 it grew the metal in 13 of 15 that did (7 if every adsorbate crowds every other, and 4 in RPBE), though two of those were only a Cu precursor's own decomposition. The count stayed at 13 until more of nitrogen's steps were added, which made it 14, but that came after these results had been seen, so the gain is no test. It grew the metal in just 2 of 12 more that had been set aside as poorer tests. It grew a conducting nitride in 2 of 10 that did, and only from 450 °C. Of 28 that gave an oxide, another nitride or nothing, it wrongly grew the conductor in 11 (4 with that crowding), and nothing in 14. With O₂ or O₃ as the only co-reactant, all 12 processes of Co, Cu, Ni and W really gave oxides, but it gave the metal in 7. It was off by a mean 122 K (23% of the absolute temperature; +89 K with its sign) in 11 lowest reported temperatures of growth, most of all on the nitrides, against 79 K for guessing their median. In 11 temperatures of decomposition, many only bounds and none on Cu or Ni, it was off by 264 K (51%; +264 K), or 135 K (26%; +84 K) with graphite, against 66 K. Those figures count as 650 °C the 2 that didn't grow below that, and the 7 that didn't decompose (1 with graphite).", "Against the tabulated enthalpies of 26 whole reactions of 12 precursors (halides, carbonyls and RuO₄), for each molecule of precursor, the mean absolute error was 1.57 eV (47% of the mean size) in rev-vdW-DF2, 1.59 (47%) in r²SCAN+rVV10, 1.94 (57%) in optB88-vdW and 1.76 (52%) in RPBE. Every one was too far uphill in every method, so the methods' spread doesn't show this error. VASP repeated three of them in all but RPBE, and was a further 0.05 to 0.36 eV uphill (2% to 13% of the error). In rev-vdW-DF2, 93 differences between them of over 0.3 eV (5.1 on average) were 15% off, and 95% had the right sign. So rev-vdW-DF2 missed our pass mark (0.5 eV and 15%). For 3 that burn two precursors' ligands, the mean absolute error was 5.53 eV (8.9% of the mean size) in rev-vdW-DF2, 4.46 (7.1%) in r²SCAN+rVV10, 5.67 (9.1%) in optB88-vdW and 4.88 (7.8%) in RPBE. So rev-vdW-DF2 missed our pass mark (the same).", "Against 15 barriers of small molecules on Ru, Rh, Ir and NiAl, derived from measurements (three are those of functionals that match molecular beams, one of them RPBE), the mean absolute error was 0.41 eV (46% of the mean size) in rev-vdW-DF2, 0.50 (55%) in r²SCAN+rVV10, 0.35 (39%) in optB88-vdW and 0.16 (18%) in RPBE. On average rev-vdW-DF2 put the 7 from the gas 0.56 eV (77%) too low, the 5 splittings on the surface 0.29 eV (31%) too low and the 3 recombinations 0.28 eV (22%) too high. In rev-vdW-DF2, 29 differences between them of over 0.2 eV (0.87 on average) were 58% off, and 86% had the right sign. So rev-vdW-DF2 missed our pass mark (0.2 eV and 25%, with differences under 50% off and 85% right in sign). RPBE met it. Trends between faces are barely tested. No measured case had a halogen, a precursor or a large ligand, or was on Mo or a silicide.", "Against 9 binding energies of H, O and small molecules on Ru, Rh and Ir, derived from measurements, the mean absolute error was 0.33 eV (29% of the mean size) in rev-vdW-DF2, 0.49 (43%) in r²SCAN+rVV10, 0.33 (29%) in optB88-vdW and 0.29 (25%) in RPBE. In rev-vdW-DF2, all of them were too strong. RPBE's error is mostly that of NH₃ and two alkanes, which it binds too weakly or not at all. In rev-vdW-DF2, 7 differences between them of over 0.2 eV (0.61 on average) were 25% off, and 100% had the right sign. So rev-vdW-DF2 missed our pass mark (0.2 eV and 25%, with differences under 50% off and 85% right in sign). Trends between faces are barely tested. No measured case had a halogen, a precursor or a large ligand, or was on Mo or a compound."], "this_network": {"fragments": 86, "steps": {"with a saddle": 119, "with no saddle on their lowest proposed path": 1, "with an estimated top": 3, "dropped, since a fragment of theirs falls apart by itself": 1}, "layers": 14}, "how_steps_are_given": "Each functional's list is the reaction energy and the barrier (electronic, in eV), and log10 of the rate constant per second at 200, 300 and 400 °C. All are for the bare face, and count from reactants that lie apart, so crowding changes them. A rate is the constant times each reactant's coverage, and a landing's is for one site at its dose's pressure. The bonds and the prefactor are rev-vdW-DF2's, and the prefactor goes with the electronic barrier at 300 °C. The lists of fastest steps rank only scissions, chosen transfers and desorption, and not additions or most other reverse steps, which may be faster.", "cycle": {"simulation": "rev-vdW-DF2's at 600 °C", "outcome": "self-limited growth, with solid C favoured", "its last cycle's balance for each Zr atom, to two figures, without traces but with side reactions, which an endless supply of gas can make huge": "4.9 ZrCp2Cl2(g) + Si2Cl6(g) + 6.8 H2(g) → 0.97 ZrSi2(s) + 0.026 ZrSi(s) + 3.9 ZrCl4(g) + 0.12 SiCl2(g) + 6.5 C2H4(g) + 18 C2H2(g) + 0.14 CH3(g) + 0.23 HCl(g)", "route": "One closed route along that cycle's net flows, for one unit of ZrSi2. Others run beside it, so its net reaction needn't be the balance. On balance this route takes up no H2.", "net": {"reaction": "5 ZrCp2Cl2(g) + Si2Cl6(g) → ZrSi2(s) + 4 ZrCl4(g) + 25 C2H2(g)", "electronic energy, and free energy at 200, 300 and 400 °C with each gas at 1 bar, in eV": {"rev-vdW-DF2": [60.18, 38.63, 34.67, 30.68], "r²SCAN+rVV10": [63.86, 42.31, 38.35, 34.36], "optB88-vdW": [58.87, 37.32, 33.36, 29.37], "RPBE": [52.14, 30.59, 26.63, 22.64]}, "agreement": "The functionals agree on the sign at 300 °C, where they differ by up to 11.72 eV, or 35% of its mean size."}, "doses": [{"dose": "ZrCp2Cl2", "sum": "5 ZrCp2Cl2(g) + 5/2 Si* → 5/2 ZrSi(s) + 5/2 ZrCl4(g) + 50/3 CCC* + 25 H2(g)", "steps": [{"step": "ZrCp2Cl2(g) → ZrCp2Cl2*", "times": "5", "rev-vdW-DF2": [-1.1, 0.0, 3.7, 3.6, 3.6], "r²SCAN+rVV10": [-1.09, 0.0, 3.7, 3.6, 3.6], "optB88-vdW": [-1.2, 0.0, 3.7, 3.6, 3.6], "RPBE": [-10.2, -8.6, -7.4]}, {"step": "ZrCp2Cl2* → ZrCp2Cl* + Cl*", "times": "5", "note": "Its top is the highest of several saddles.", "rev-vdW-DF2": [-0.37, 0.3, 9.5, 10.0, 10.4], "r²SCAN+rVV10": [-0.43, 0.34, 9.1, 9.7, 10.2], "optB88-vdW": [-0.28, 0.33, 9.2, 9.8, 10.2], "RPBE": [-0.51, 0.45, 7.9, 8.7, 9.3], "bonds_at_the_saddle": "Zr–Cl 3.29 Å", "log10_prefactor": 12.7}, {"step": "ZrCp2Cl* → ZrCp2* + Cl*", "times": "5/2", "rev-vdW-DF2": [-0.44, 0.71, 5.2, 6.5, 7.5], "r²SCAN+rVV10": [-0.53, 4.7, 6.1, 7.1], "optB88-vdW": [-0.32, 0.73, 5.0, 6.3, 7.3], "RPBE": [-0.3, 0.81, 4.2, 5.7, 6.8], "bonds_at_the_saddle": "Zr–Cl 3.22 Å", "log10_prefactor": 12.8}, {"step": "ZrCp2Cl* → ZrCpCl* + (Cp)*", "times": "5/2", "note": "Its top is the highest of several saddles.", "rev-vdW-DF2": [-0.49, 1.05, 2.8, 4.7, 6.0], "r²SCAN+rVV10": [-0.52, 1.15, 1.8, 3.9, 5.3], "optB88-vdW": [-0.36, 1.05, 2.8, 4.7, 6.0], "RPBE": [-0.22, 1.17, 1.5, 3.6, 5.1], "bonds_at_the_saddle": "Zr–C 2.97 Å", "log10_prefactor": 14.0}, {"step": "ZrCp2* → Zr(cyclo[CCHCHCHCH])(Cp)* + H*", "times": "5/2", "rev-vdW-DF2": [-1.19, 0.47, 9.4, 10.1, 10.5], "r²SCAN+rVV10": [-1.29, 0.5, 9.1, 9.8, 10.3], "optB88-vdW": [-1.15, 0.48, 9.3, 9.9, 10.4], "RPBE": [-0.99, 0.52, 8.9, 9.6, 10.2], "bonds_at_the_saddle": "C–H 1.89 Å", "log10_prefactor": 14.2}, {"step": "Zr(cyclo[CCHCHCHCH])(Cp)* → Zr(Cp)* + cyclo[CCHCHCHCH]*", "times": "5/2", "rev-vdW-DF2": [0.41, 1.82, -5.8, -2.5, -0.1], "r²SCAN+rVV10": [0.53, 1.96, -7.3, -3.7, -1.1], "optB88-vdW": [0.47, 1.82, -5.8, -2.5, -0.1], "RPBE": [0.42, 1.8, -5.6, -2.3, 0.0], "bonds_at_the_saddle": "Zr–C 3.09 Å", "log10_prefactor": 13.5}, {"step": "ZrCpCl* → ZrCl* + (Cp)*", "times": "5/2", "note": "Its top is the highest of several saddles.", "rev-vdW-DF2": [1.06, 1.75, -4.3, -1.1, 1.1], "r²SCAN+rVV10": [1.1, 1.87, -5.6, -2.2, 0.2], "optB88-vdW": [1.05, 1.71, -3.9, -0.8, 1.4], "RPBE": [1.04, 1.67, -3.5, -0.4, 1.7], "bonds_at_the_saddle": "Zr–C 2.59 Å", "log10_prefactor": 14.3}, {"step": "Zr(Cp)* → Zr(cyclo[CCHCHCHCH])* + H*", "times": "5/2", "rev-vdW-DF2": [0.34, 1.77, -5.3, -2.3, -0.1], "r²SCAN+rVV10": [0.32, 1.88, -6.6, -3.3, -1.0], "optB88-vdW": [0.43, 1.83, -6.0, -2.9, -0.6], "RPBE": [0.74, 2.05, -8.4, -4.8, -2.3], "bonds_at_the_saddle": "C–H 2.03 Å", "log10_prefactor": 13.2}, {"step": "Zr(cyclo[CCHCHCHCH])* → Zr* + cyclo[CCHCHCHCH]*", "times": "5/2", "rev-vdW-DF2": [0.97, 2.36, -11.2, -6.8, -3.8], "r²SCAN+rVV10": [1.06, 2.5, -12.7, -8.1, -4.8], "optB88-vdW": [0.95, 2.29, -10.5, -6.3, -3.3], "RPBE": [1.01, 2.18, -9.3, -5.3, -2.5], "bonds_at_the_saddle": "Zr–C 2.67 Å", "log10_prefactor": 13.9}, {"step": "(Cp)* → cyclo[CCHCHCHCH]* + H*", "times": "5", "rev-vdW-DF2": [-0.56, 1.07, 3.6, 5.3, 6.5], "r²SCAN+rVV10": [-0.57, 1.17, 2.5, 4.4, 5.7], "optB88-vdW": [-0.52, 1.09, 3.3, 5.1, 6.3], "RPBE": [-0.41, 0.96, 4.7, 6.2, 7.3], "bonds_at_the_saddle": "C–H 1.67 Å", "log10_prefactor": 14.7}, {"step": "cyclo[CCHCHCHCH]* → cyclo[CCCHCHCH]* + H*", "times": "10", "rev-vdW-DF2": [0.83, 6.5, 7.7, 8.6], "r²SCAN+rVV10": [-0.38, 0.84, 6.4, 7.7, 8.5], "optB88-vdW": [-0.27, 0.92, 5.5, 6.9, 7.9], "RPBE": [-0.27, 0.87, 6.1, 7.4, 8.3], "bonds_at_the_saddle": "C–H 1.52 Å", "log10_prefactor": 15.0}, {"step": "cyclo[CCCHCHCH]* → CCHCHCHC*", "times": "10", "rev-vdW-DF2": [0.86, 1.14, 1.3, 3.4, 4.8], "r²SCAN+rVV10": [0.83, 1.23, 0.3, 2.5, 4.1], "optB88-vdW": [0.78, 1.07, 2.0, 3.9, 5.3], "RPBE": [1.13, 1.4, 3.4, 4.9], "bonds_at_the_saddle": "C–C 2.31 Å", "log10_prefactor": 13.4}, {"step": "CCHCHCHC* → CHCHCHC* + C*", "times": "10", "rev-vdW-DF2": [-0.61, 0.88, 3.6, 5.2, 6.3], "r²SCAN+rVV10": [-0.61, 0.93, 3.0, 4.6, 5.8], "optB88-vdW": [-0.53, 0.89, 3.5, 5.1, 6.2], "RPBE": [-0.19, 0.98, 2.5, 4.2, 5.5], "bonds_at_the_saddle": "C–C 2.18 Å", "log10_prefactor": 12.9}, {"step": "CHCHCHC* → CHCHC* + CH*", "times": "10", "rev-vdW-DF2": [-0.64, 1.27, 0.2, 2.5, 4.1], "r²SCAN+rVV10": [-0.81, 1.3, -0.1, 2.3, 3.9], "optB88-vdW": [-0.67, 1.23, 0.6, 2.8, 4.4], "RPBE": [-0.7, 1.26, 0.4, 2.6, 4.2], "bonds_at_the_saddle": "C–C 2.25 Å", "log10_prefactor": 13.6}, {"step": "CHCHC* → CHCC* + H*", "times": "10", "rev-vdW-DF2": [0.22, 1.46, -0.6, 1.8, 3.6], "r²SCAN+rVV10": [0.15, 1.52, -1.3, 1.2, 3.1], "optB88-vdW": [0.23, 1.52, -1.3, 1.3, 3.1], "RPBE": [0.3, 1.57, -1.9, 0.8, 2.7], "bonds_at_the_saddle": "C–H 1.38 Å", "log10_prefactor": 14.6}, {"step": "CHCC* → CCC* + H*", "times": "10", "rev-vdW-DF2": [0.41, 1.41, -0.7, 1.7, 3.4], "r²SCAN+rVV10": [0.39, 1.49, -1.5, 1.1, 2.9], "optB88-vdW": [0.4, 1.45, -1.1, 1.4, 3.2], "RPBE": [0.48, 1.47, -1.3, 1.2, 3.0], "bonds_at_the_saddle": "C–H 1.51 Å", "log10_prefactor": 14.1}, {"step": "ZrCl* + Cl* → ZrCl2*", "times": "5/2", "rev-vdW-DF2": [-0.06, 0.8, 4.3, 5.8, 6.8], "r²SCAN+rVV10": [-0.02, 0.86, 3.7, 5.2, 6.4], "optB88-vdW": [-0.09, 4.8, 6.1, 7.2], "RPBE": [-0.01, 0.59, 6.5, 7.6, 8.4], "bonds_at_the_saddle": "Zr–Cl 3.57 Å", "log10_prefactor": 12.8}, {"step": "ZrCl2* + Cl* → ZrCl3*", "times": "5/2", "rev-vdW-DF2": [0.0, 0.9, 3.4, 5.0, 6.2], "r²SCAN+rVV10": [0.05, 1.07, 1.5, 3.5, 4.9], "optB88-vdW": [-0.07, 0.87, 3.6, 5.2, 6.4], "RPBE": [0.04, 0.98, 2.5, 4.3, 5.6], "bonds_at_the_saddle": "Zr–Cl 3.36 Å", "log10_prefactor": 12.9}, {"step": "ZrCl3* + Cl* → ZrCl4*", "times": "5/2", "rev-vdW-DF2": [0.67, 0.88, 3.5, 5.2, 6.3], "r²SCAN+rVV10": [0.8, 0.85, 3.9, 5.5, 6.6], "optB88-vdW": [0.62, 0.77, 4.7, 6.1, 7.1], "RPBE": [0.74, 0.74, 4.6, 6.1, 7.1], "bonds_at_the_saddle": "Zr–Cl 3.19 Å", "log10_prefactor": 12.9}, {"step": "ZrCl4* → ZrCl4(g)", "times": "5/2", "rev-vdW-DF2": [1.64, 1.64, 0.9, 3.8, 5.8], "r²SCAN+rVV10": [1.64, 1.64, 1.0, 3.8, 5.8], "optB88-vdW": [1.61, 1.61, 1.2, 4.0, 6.0], "RPBE": [-0.02, 0.0, 13.0, 13.1, 13.1], "log10_prefactor": 18.2}, {"step": "CH* → C* + H*", "times": "10/3", "rev-vdW-DF2": [0.1, 1.62, -3.0, -0.1, 1.9], "r²SCAN+rVV10": [0.07, 1.73, -4.1, -1.1, 1.0], "optB88-vdW": [0.06, 1.6, -2.8, 0.0, 2.0], "RPBE": [0.19, 1.65, -3.4, -0.5, 1.6], "bonds_at_the_saddle": "C–H 1.68 Å", "log10_prefactor": 14.1}, {"step": "CH* + C* → CHC*", "times": "20/3", "rev-vdW-DF2": [0.7, 1.85, -6.5, -3.1, -0.7], "r²SCAN+rVV10": [0.84, 2.13, -9.5, -5.6, -2.8], "optB88-vdW": [0.69, 1.83, -6.3, -2.9, -0.5], "RPBE": [0.7, 1.91, -7.1, -3.6, -1.1], "bonds_at_the_saddle": "C–C 2.25 Å", "log10_prefactor": 13.2}, {"step": "CHC* → C2* + H*", "times": "20/3", "rev-vdW-DF2": [-0.05, 1.24, 1.3, 3.4, 4.9], "r²SCAN+rVV10": [-0.19, 1.27, 1.0, 3.1, 4.7], "optB88-vdW": [-0.07, 1.27, 1.1, 3.2, 4.7], "RPBE": [0.05, 1.32, 0.4, 2.7, 4.3], "bonds_at_the_saddle": "C–H 1.63 Å", "log10_prefactor": 14.3}, {"step": "C2* + C* → CCC*", "times": "20/3", "rev-vdW-DF2": [0.04, 1.43, -2.0, 0.6, 2.4], "r²SCAN+rVV10": [0.2, 1.71, -5.0, -1.9, 0.3], "optB88-vdW": [0.09, 1.43, -2.1, 0.5, 2.4], "RPBE": [-0.04, 1.44, -2.2, 0.5, 2.3], "bonds_at_the_saddle": "C–C 1.91 Å", "log10_prefactor": 13.1}, {"step": "2 H* → H2*", "times": "25", "rev-vdW-DF2": [0.97, 1.3, 0.1, 2.5, 4.1], "r²SCAN+rVV10": [1.15, 1.46, -1.6, 1.0, 2.9], "optB88-vdW": [0.96, 1.33, -0.2, 2.1, 3.8], "RPBE": [0.93, 1.29, 0.2, 2.5, 4.1], "bonds_at_the_saddle": "H–H 1.20 Å", "log10_prefactor": 13.8}, {"step": "H2* → H2(g)", "times": "25", "rev-vdW-DF2": [0.14, 0.14, 13.0, 13.1, 13.1], "r²SCAN+rVV10": [0.17, 0.17, 13.0, 13.1, 13.1], "optB88-vdW": [0.11, 0.11, 13.0, 13.1, 13.1], "RPBE": [-0.06, 0.0, 13.0, 13.1, 13.1], "log10_prefactor": 14.3}, {"step": "Zr* → Zr(s)", "times": "5/2", "reaction_energy_eV": {"rev-vdW-DF2": 0.42, "r²SCAN+rVV10": 0.54, "optB88-vdW": 0.37, "RPBE": 0.44}}, {"step": "1/2 Zr(s) + Si* → 1/2 ZrSi2(s)", "times": "5", "reaction_energy_eV": {"rev-vdW-DF2": -0.78, "r²SCAN+rVV10": -0.8, "optB88-vdW": -0.73, "RPBE": -0.72}}, {"step": "ZrSi2(s) → ZrSi(s) + Si*", "times": "5/2", "reaction_energy_eV": {"rev-vdW-DF2": -0.1, "r²SCAN+rVV10": -0.19, "optB88-vdW": -0.13, "RPBE": -0.17}}]}, {"dose": "Si2Cl6", "sum": "5/2 ZrSi(s) + Si2Cl6(g) → ZrSi2(s) + 3/2 ZrCl4(g) + 5/2 Si*", "steps": [{"step": "Si2Cl6(g) → Si2Cl6*", "rev-vdW-DF2": [-0.52, 0.0, 4.7, 4.7, 4.4], "r²SCAN+rVV10": [-0.54, 0.0, 4.7, 4.7, 4.5], "optB88-vdW": [-0.7, 0.0, 4.7, 4.7, 4.6], "RPBE": [0.46, 0.46, -4.9, -3.8, -3.0]}, {"step": "Si2Cl6* → 2 SiCl3*", "note": "Its top isn't a converged saddle, but is held where a learned potential's was. In DFT further bonds parted beyond its top.", "rev-vdW-DF2": [-1.79, 9.9, 10.4, 10.8], "r²SCAN+rVV10": [-1.94, 0.49, 7.8, 8.6, 9.3], "optB88-vdW": [-1.67, 0.38, 8.9, 9.6, 10.1], "RPBE": [-1.19, 0.92, 3.2, 4.9, 6.1], "log10_prefactor": 13.0}, {"step": "SiCl3* → SiCl2* + Cl*", "times": "2", "rev-vdW-DF2": [-0.67, 0.3, 9.2, 9.7, 10.1], "r²SCAN+rVV10": [-0.72, 0.5, 7.1, 8.0, 8.6], "optB88-vdW": [-0.58, 0.37, 8.4, 9.1, 9.6], "RPBE": [-0.63, 0.5, 7.1, 8.0, 8.6], "bonds_at_the_saddle": "Cl–Si 2.75 Å", "log10_prefactor": 12.4}, {"step": "SiCl2* → SiCl* + Cl*", "times": "2", "rev-vdW-DF2": [-0.87, 0.21, 10.0, 10.4, 10.7], "r²SCAN+rVV10": [-0.89, 0.34, 8.7, 9.3, 9.8], "optB88-vdW": [-0.77, 0.26, 9.5, 10.0, 10.3], "RPBE": [-0.78, 0.3, 9.1, 9.6, 10.0], "bonds_at_the_saddle": "Si–Cl 2.30 Å", "log10_prefactor": 12.3}, {"step": "SiCl* → Cl* + Si*", "times": "2", "rev-vdW-DF2": [-0.39, 0.64, 5.8, 7.0, 7.8], "r²SCAN+rVV10": [-0.43, 0.83, 3.8, 5.3, 6.4], "optB88-vdW": [-0.43, 0.59, 6.3, 7.4, 8.2], "RPBE": [-0.15, 0.93, 2.7, 4.4, 5.6], "bonds_at_the_saddle": "Si–Cl 2.58 Å", "log10_prefactor": 12.6}, {"step": "ZrSi(s) + Si* → ZrSi2(s)", "times": "5/2", "reaction_energy_eV": {"rev-vdW-DF2": 0.1, "r²SCAN+rVV10": 0.19, "optB88-vdW": 0.13, "RPBE": 0.17}}, {"step": "1/2 ZrSi2(s) → 1/2 Zr(s) + Si*", "times": "3", "reaction_energy_eV": {"rev-vdW-DF2": 0.78, "r²SCAN+rVV10": 0.8, "optB88-vdW": 0.73, "RPBE": 0.72}}, {"step": "Zr(s) → Zr*", "times": "3/2", "reaction_energy_eV": {"rev-vdW-DF2": -0.42, "r²SCAN+rVV10": -0.54, "optB88-vdW": -0.37, "RPBE": -0.44}}, {"step": "Zr* + Cl* → ZrCl*", "times": "3/2", "rev-vdW-DF2": [-0.65, 0.68, 5.7, 6.9, 7.8], "r²SCAN+rVV10": [-0.66, 0.84, 4.0, 5.5, 6.6], "optB88-vdW": [-0.72, 0.65, 5.9, 7.2, 8.0], "RPBE": [-0.89, 0.75, 4.9, 6.3, 7.3], "bonds_at_the_saddle": "Zr–Cl 3.28 Å", "log10_prefactor": 12.9}, {"step": "ZrCl* + Cl* → ZrCl2*", "times": "3/2", "values": "as above"}, {"step": "ZrCl2* + Cl* → ZrCl3*", "times": "3/2", "values": "as above"}, {"step": "ZrCl3* + Cl* → ZrCl4*", "times": "3/2", "values": "as above"}, {"step": "ZrCl4* → ZrCl4(g)", "times": "3/2", "values": "as above"}]}, {"dose": "H2", "sum": "50/3 CCC* + 25 H2(g) → 25 C2H2(g)", "steps": [{"step": "CCC* → C2* + C*", "times": "50/3", "rev-vdW-DF2": [-0.04, 1.38, -1.0, 1.5, 3.3], "r²SCAN+rVV10": [-0.2, 1.51, -2.3, 0.4, 2.3], "optB88-vdW": [-0.09, 1.35, -0.6, 1.8, 3.5], "RPBE": [0.04, 1.48, -2.0, 0.7, 2.6], "bonds_at_the_saddle": "C–C 1.91 Å", "log10_prefactor": 13.7}, {"step": "H2(g) → H2*", "times": "25", "rev-vdW-DF2": [-0.14, 0.0, 4.8, 4.7, 4.7], "r²SCAN+rVV10": [-0.17, 0.0, 5.1, 5.0, 4.9], "optB88-vdW": [-0.11, 0.0, 4.4, 4.4, 4.5], "RPBE": [0.06, 0.06, 2.6, 2.9, 3.2]}, {"step": "H2* → 2 H*", "times": "25", "rev-vdW-DF2": [-0.97, 0.32, 10.5, 10.9, 11.2], "r²SCAN+rVV10": [-1.15, 0.31, 10.7, 11.1, 11.3], "optB88-vdW": [-0.96, 0.37, 10.1, 10.5, 10.9], "RPBE": [-0.93, 0.36, 10.1, 10.6, 10.9], "bonds_at_the_saddle": "H–H 1.20 Å", "log10_prefactor": 13.8}, {"step": "C2* + H* → CHC*", "times": "50/3", "rev-vdW-DF2": [0.05, 1.29, -0.3, 2.0, 3.6], "r²SCAN+rVV10": [0.19, 1.46, -2.1, 0.6, 2.4], "optB88-vdW": [0.07, 1.34, -0.8, 1.6, 3.3], "RPBE": [-0.05, 1.27, -0.1, 2.2, 3.8], "bonds_at_the_saddle": "C–H 1.63 Å", "log10_prefactor": 13.4}, {"step": "C* + H* → CH*", "times": "25/3", "rev-vdW-DF2": [-0.1, 1.52, -2.8, 0.0, 2.0], "r²SCAN+rVV10": [-0.07, 1.66, -4.2, -1.2, 1.0], "optB88-vdW": [-0.06, 1.54, -3.0, -0.1, 1.8], "RPBE": [-0.19, 1.47, -2.2, 0.5, 2.4], "bonds_at_the_saddle": "C–H 1.68 Å", "log10_prefactor": 13.4}, {"step": "CH* + C* → CHC*", "times": "25/3", "values": "as above"}, {"step": "CHC* + H* → C2H2*", "times": "25", "rev-vdW-DF2": [-0.2, 0.66, 6.2, 7.4, 8.2], "r²SCAN+rVV10": [-0.22, 0.8, 4.8, 6.2, 7.2], "optB88-vdW": [-0.19, 0.73, 5.4, 6.7, 7.7], "RPBE": [-0.35, 0.64, 6.4, 7.5, 8.3], "bonds_at_the_saddle": "C–H 1.53 Å", "log10_prefactor": 13.2}, {"step": "C2H2* → C2H2(g)", "times": "25", "rev-vdW-DF2": [2.54, 2.54, -9.1, -4.5, -1.3], "r²SCAN+rVV10": [2.76, 2.76, -11.5, -6.5, -3.0], "optB88-vdW": [2.46, 2.46, -8.3, -3.9, -0.8], "RPBE": [1.9, 1.9, -2.3, 1.1, 3.5], "log10_prefactor": 17.8}]}]}, "competing_reactions": {"fastest_steps_of_each_reactant_and_ligand": {"ZrCp2Cl2*": [{"step": "ZrCp2Cl2* → ZrCp2Cl* + Cl*", "values": "as above"}, {"step": "ZrCp2Cl2* → ZrCp2Cl2(g)", "rev-vdW-DF2": [1.1, 1.1, 7.1, 9.0, 10.2], "r²SCAN+rVV10": [1.09, 1.09, 7.1, 9.0, 10.3], "optB88-vdW": [1.2, 1.2, 6.0, 8.0, 9.4], "RPBE": [0.0, 13.0, 13.1, 13.1], "log10_prefactor": 18.6}, {"step": "ZrCp2Cl2* + Si* → ZrCp2Cl* + SiCl*", "rev-vdW-DF2": [0.03, 4.3, 5.7, 6.7], "r²SCAN+rVV10": [0.0, 0.72, 4.7, 6.1, 7.0], "optB88-vdW": [0.16, 0.79, 4.0, 5.4, 6.5], "RPBE": [-0.36, 0.5, 7.0, 8.0, 8.7], "bonds_at_the_saddle": "Zr–Cl 3.06 Å, Cl–Si 2.27 Å", "log10_prefactor": 12.4}], "Si2Cl6*": [{"step": "Si2Cl6* → Si2Cl6(g)", "rev-vdW-DF2": [0.52, 0.52, 12.1, 12.9, 13.1], "r²SCAN+rVV10": [0.54, 0.54, 11.9, 12.7, 13.1], "optB88-vdW": [0.7, 0.7, 10.3, 11.4, 12.1], "RPBE": [-0.46, 0.0, 13.0, 13.1, 13.1], "log10_prefactor": 17.5}, {"step": "Si2Cl6* → 2 SiCl3*", "values": "as above"}, {"step": "Si2Cl6* → SiCl2SiCl3* + Cl*", "note": "Its top is the highest of several saddles.", "rev-vdW-DF2": [-1.69, 0.19, 10.0, 10.4, 10.6], "r²SCAN+rVV10": [-1.73, 0.26, 9.4, 9.8, 10.2], "optB88-vdW": [-1.56, 0.26, 9.3, 9.8, 10.1], "RPBE": [-0.96, 0.74, 4.3, 5.6, 6.6], "bonds_at_the_saddle": "Si–Cl 2.11 Å", "log10_prefactor": 12.1}], "H2*": [{"step": "H2* → H2(g)", "values": "as above"}, {"step": "H2* → 2 H*", "values": "as above"}, {"step": "H2* + Cl* → HCl* + H*", "rev-vdW-DF2": [1.03, 1.34, -0.4, 2.0, 3.7], "r²SCAN+rVV10": [1.04, 1.4, -1.1, 1.4, 3.2], "optB88-vdW": [1.02, 1.33, -0.3, 2.1, 3.8], "RPBE": [0.92, 1.27, 0.3, 2.6, 4.2], "bonds_at_the_saddle": "H–H 0.87 Å, H–Cl 1.77 Å", "log10_prefactor": 13.8}], "(Cp)*": [{"step": "(Cp)* → cyclo[CCHCHCHCH]* + H*", "values": "as above"}]}, "the_precursor_alone": {"about": "One dose and purge of the precursor on the clean face at 400 °C, in rev-vdW-DF2's simulation.", "gases_given_off_less_taken_up_per_nm2": {"H2(g)": 4.4, "ZrCp2Cl2(g)": -1.6, "ZrCl4(g)": 0.77}, "left_on_each_nm2": {"Si*": 5.0, "CCC*": 2.1, "CHCC*": 0.54, "Zr(cyclo[CCHCHCHCH])(Cp)*": 0.44, "Zr(cyclo[CCHCHCHCH])*": 0.31, "cyclo[CCCHCHCH]*": 0.17}, "one_of_its_routes": "ZrCp2Cl2(g) → 1/2 Zr(cyclo[CCHCHCHCH])(Cp)* + 1/2 ZrCl4(g) + cyclo[CCCHCHCH]* + 5/4 H2(g)", "steps": [{"step": "ZrCp2Cl2(g) → ZrCp2Cl2*", "values": "as above"}, {"step": "ZrCp2Cl2* → ZrCp2Cl* + Cl*", "values": "as above"}, {"step": "ZrCp2Cl* → ZrCp2* + Cl*", "values": "as above"}, {"step": "ZrCp2* → Zr(cyclo[CCHCHCHCH])(Cp)* + H*", "values": "as above"}, {"step": "Zr(cyclo[CCHCHCHCH])(Cp)* → Zr(Cp)* + cyclo[CCHCHCHCH]*", "times": "1/2", "values": "as above"}, {"step": "Zr(Cp)* + Cl* → ZrCpCl*", "times": "1/2", "rev-vdW-DF2": [0.16, 0.84, 3.7, 5.3, 6.4], "r²SCAN+rVV10": [0.2, 0.9, 3.1, 4.8, 5.9], "optB88-vdW": [0.13, 0.8, 4.2, 5.7, 6.7], "RPBE": [0.24, 0.7, 5.2, 6.5, 7.4], "bonds_at_the_saddle": "Zr–Cl 3.35 Å", "log10_prefactor": 12.7}, {"step": "ZrCpCl* → ZrCl* + (Cp)*", "times": "1/2", "values": "as above"}, {"step": "(Cp)* → cyclo[CCHCHCHCH]* + H*", "times": "1/2", "values": "as above"}, {"step": "cyclo[CCHCHCHCH]* → cyclo[CCCHCHCH]* + H*", "values": "as above"}, {"step": "ZrCl* + Cl* → ZrCl2*", "times": "1/2", "values": "as above"}, {"step": "ZrCl2* + Cl* → ZrCl3*", "times": "1/2", "values": "as above"}, {"step": "ZrCl3* + Cl* → ZrCl4*", "times": "1/2", "values": "as above"}, {"step": "ZrCl4* → ZrCl4(g)", "times": "1/2", "values": "as above"}, {"step": "2 H* → H2*", "times": "5/4", "values": "as above"}, {"step": "H2* → H2(g)", "times": "5/4", "values": "as above"}]}, "by_thermodynamics": {"about": "Each reactant's most favourable overall reaction by itself or with the film, whatever its rate, among the calculated solids and this network's gases, by rev-vdW-DF2's free energy at 300 °C.", "ZrCp2Cl2": {"reaction": "21/2 ZrSi2(s) + ZrCp2Cl2(g) → 11 ZrSi(s) + 10 SiC(s) + 1/2 ZrCl4(g) + 5 H2(g)", "electronic energy, and free energy at 200, 300 and 400 °C with each gas at 1 bar, in eV": {"rev-vdW-DF2": [-4.36, -7.23, -7.6, -7.96], "r²SCAN+rVV10": [-5.85, -8.72, -9.09, -9.45], "optB88-vdW": [-5.26, -8.13, -8.5, -8.87], "RPBE": [-2.03, -4.9, -5.27, -5.64]}, "agreement": "The functionals agree on the sign at 300 °C, where they differ by up to 3.82 eV, or 50% of its mean size."}, "Si2Cl6": {"reaction": "3/2 ZrSi2(s) + Si2Cl6(g) → 5 Si(s) + 3/2 ZrCl4(g)", "electronic energy, and free energy at 200, 300 and 400 °C with each gas at 1 bar, in eV": {"rev-vdW-DF2": [-1.03, -1.48, -1.57, -1.66], "r²SCAN+rVV10": [-1.08, -1.53, -1.62, -1.71], "optB88-vdW": [-1.55, -2.0, -2.09, -2.18], "RPBE": [-1.4, -1.86, -1.95, -2.04]}, "agreement": "The functionals agree on the sign at 300 °C, where they differ by up to 0.52 eV, or 29% of its mean size."}, "H2": "none"}, "decomposition_in_the_gas": {"method": "Single points in Gaussian bases in our DFT code, on PBE0-D3(BJ) structures, for the single steps that a search with the learned potential OrbMol-v2 found likeliest. Saddles have transition-state theory's rates, and bonds that break without one a ceiling, from rejoining at every collision. The rates are for 10 Pa of the vapour in 100 Pa of N2, and are forward ones alone, so less is lost where the products rejoin. Surfaces, chains and routes of several steps aren't counted, and can be far faster. Against 5 measured rates of silanes' and aluminium alkyls' eliminations at high pressure, the rates were off by a mean factor of 18.1 in ωB97M-V, 19.8 in PBE0-D3(BJ) and 86.0 in r²SCAN-D4. As free-energy barriers, in ωB97M-V, 8 differences between them of over 0.2 eV (0.68 on average) were 29% off, and 100% had the right sign. So ωB97M-V missed our pass mark (tenfold, with differences under 50% off and 85% right in sign). No transition metal's rate was checked, nor the slowing at low pressure. These rates aren't in the simulation.", "ZrCp2Cl2": {"fastest_at_400_°C": "ZrCp2Cl2 → ZrCpCl2 + Cp", "log10 of a ceiling on the calculated channels' forward rate per second at 200, 300 and 400 °C": {"ωB97M-V": [-19.7, -12.6, -7.7], "PBE0-D3(BJ)": [-18.7, -11.8, -7.0], "r²SCAN-D4": [-17.4, -10.7, -6.1], "ωB97M(2)": [-21.2, -13.9, -8.8]}}, "Si2Cl6": {"fastest_at_400_°C": "Si2Cl6 → SiCl4 + SiCl2", "log10 of the calculated channels' forward rate per second at 200, 300 and 400 °C": {"ωB97M-V": [-7.2, -3.5, -1.0], "PBE0-D3(BJ)": [-7.7, -3.9, -1.3], "r²SCAN-D4": [-7.7, -4.0, -1.3], "ωB97M(2)": [-8.3, -4.4, -1.7], "CCSD(T)": [-8.8, -4.8, -2.1]}}, "H2": {"fastest_at_400_°C": "H2 → 2 H", "log10 of a ceiling on the calculated channels' forward rate per second at 200, 300 and 400 °C": {"ωB97M-V": [-39.8, -31.6, -25.8], "PBE0-D3(BJ)": [-38.0, -30.1, -24.5], "r²SCAN-D4": [-39.4, -31.3, -25.6], "ωB97M(2)": [-39.8, -31.6, -25.8], "CCSD(T)": [-40.2, -31.9, -26.1]}}}}, "simulated_growth": {"about": "Simulated every 25 °C. Growth is the metal's atoms a nm² in the last cycle, and counts from 0.15. It's unlimited, as in chemical vapour deposition, if it's over 30 or if a dose of the precursor by itself still deposits over a quarter as much after 200 to 1,900 s of it, on the shared steps, which lack any traps or routes that this cycle's add. That deposit may then still be changing, by tenfold or more. What one reactant deposits otherwise is named at about that share, and etching is a net loss of the metal. Such rates assume an endless supply of gas. Self-limited growth needn't be saturated, since the cycle may clear the residues that stop a reactant by itself. A window is where growth is self-limited, the metal's share of the deposit is within 9 at.% of the film's, the precursor doesn't go on depositing with its residues, and no foreign solid is named. One is named only if it's favoured at the end of every dose (in unlimited growth, of the precursor's), among the elements and the incomplete set of compounds, nearly all binary, that were calculated. The face also has to hold over one atom a nm² of each of its foreign elements, even if only in whole ligands, so a solid may be favoured within a window too. Of several, the one that gains most for each of its atoms is named, though another may be more stable. All four functionals put every checked deposition from a halide, a carbonyl or RuO4 too far uphill, by about half of its enthalpy's mean size, so a lack of growth, or etching, may be false even where they agree.", "doubt": "The precursor's carbon has no sink in the model's main runs, so any that stays shuts the face, and limits the growth by assumption. A lack of deposition by the precursor alone, or a window's upper end, is therefore no sign that it's stable. In the other limit, if its carbon can also become graphite with no barrier, which may be too easy, the precursor alone first goes on depositing at 400 °C in rev-vdW-DF2. Only bare C atoms and chains become graphite, so any other fragments can jam the face, and delay that by over 100 K. ", "rev-vdW-DF2": {"outcomes": {"50 °C": "no growth of ZrSi2, with solid ZrCl3 favoured", "75 to 125 °C": "no growth of ZrSi2, with solid SiC favoured", "150 to 250 °C": "no growth of ZrSi2, with solid C favoured", "300 to 325 °C": "no growth of ZrSi2, with solid C favoured", "350 °C": "no growth of ZrSi2, with solid SiC favoured", "375 to 575 °C": "no growth of ZrSi2, with solid C favoured", "600 to 650 °C": "self-limited growth, with solid C favoured"}, "°C": [100, 150, 200, 250, 300, 350, 400], "Zr in a cycle": [0, 0, 0, 0, 0, 0.038, 0.13], "Si in a cycle": [0.0055, 0.0067, 0, 0, 0.075, 0.24], "Zr from the precursor alone, with no sink for its carbon": [0, 0, 0, 0, 0, 0, 0], "Zr from the precursor alone, if its residues can form solids, and its carbon graphite, with no barrier": [0, 0, 0, 0, 0, 0.028, 0.3], "C left in broken ligands by its first dose": [4.8, 4.8, 4.9, 4.9, 5.0, 6.5, 13], "at_400_°C_where_the_cycles_give_no_growth": {"left_on_each_nm2": {"Si*": 6.6, "CCC*": 1.6, "C*": 1.1, "C2*": 0.11}, "most_limiting_step": "2 CH2* → C2H4*, in the dose and purge of H2. Its barrier on the bare face is 0.79 eV. Made ten times faster both ways, it raises the growth a few cycles later from 0.13 to 0.31, the most of 27 tried that pile up no residue. Over the last 20 of 200 more cycles the mean growth is 0.27 with that haste, and 0.13 without."}}, "r²SCAN+rVV10": {"outcomes": {"50 to 75 °C": "no growth of ZrSi2, with solid ZrCl3 favoured", "100 to 425 °C": "no growth of ZrSi2, with solid SiC favoured", "450 to 650 °C": "self-limited growth, off the film's composition, with solid SiC favoured"}, "°C": [100, 150, 200, 250, 300, 350, 400], "Zr in a cycle": [0, 0, 0, 0, 0, 0.0057, 0.043], "Si in a cycle": [0, 0, 0, 0, 0, 0, 0.044], "Zr from the precursor alone, with no sink for its carbon": [0, 0, 0, 0, 0, 0, 0], "Zr from the precursor alone, if its residues can form solids, and its carbon graphite, with no barrier": [0, 0, 0, 0, 0, 0, 0.027], "C left in broken ligands by its first dose": [4.7, 4.8, 4.8, 4.8, 4.9, 4.9, 6.5], "at_400_°C_where_the_cycles_give_no_growth": {"left_on_each_nm2": {"Si*": 6.6, "CCC*": 2.4, "CHCC*": 0.97, "C*": 0.71}}}, "optB88-vdW": {"°C": [100, 150, 200, 250, 300, 350, 400], "Zr in a cycle": [0, 0, 0, 0, 0.03, 0.056], "Si in a cycle": [0, 0, -0.0052, 0.011, 0.057, 0.1], "Zr from the precursor alone, with no sink for its carbon": [0, 0, 0, 0, 0, 0, 0], "Zr from the precursor alone, if its residues can form solids, and its carbon graphite, with no barrier": [0, 0, 0, 0, 0, 0.01, 0.35], "still_changing_in_the_last_cycle": "250 and 300 °C", "where_the_film_loses_almost_only_Si,_which_can't_last": "200 °C", "C left in broken ligands by its first dose": [4.8, 4.8, 4.8, 4.8, 5.0, 7.2, 12], "at_400_°C_where_the_cycles_give_no_growth": {"left_on_each_nm2": {"Si*": 6.6, "CCC*": 3.3, "C*": 0.66, "CHCC*": 0.34}, "most_limiting_step": "2 CH2* → C2H4*, in the dose and purge of H2. Its barrier on the bare face is 0.86 eV. Made ten times faster both ways, it raises the growth a few cycles later from 0.056 to 0.43, the most of 31 tried that pile up no residue. Over the last 20 of 200 more cycles the mean growth is 0.32 with that haste, and 0.056 without."}}, "RPBE": {"outcomes": {"50 to 650 °C": "no growth of ZrSi2"}, "°C": [100, 150, 200, 250, 300, 350, 400], "Zr in a cycle": [0, 0, 0, 0, 0, 0, 0], "Si in a cycle": [0, 0, 0, 0, 0, 0, 0], "Zr from the precursor alone, with no sink for its carbon": [0, 0, 0, 0, 0, 0, 0], "Zr from the precursor alone, if its residues can form solids, and its carbon graphite, with no barrier": [0, 0, 0, 0, 0, 0, 0], "C left in broken ligands by its first dose": [0, 0, 0, 0, 0, 0, 0], "at_400_°C_where_the_cycles_give_no_growth": {"left_on_each_nm2": {"Si*": 6.6}}}, "rev-vdW-DF2, if every adsorbate crowds every other": {"50 °C": "no growth of ZrSi2", "75 to 225 °C": "no growth of ZrSi2, with solid SiC favoured", "250 to 400 °C": "no growth of ZrSi2, with solid C favoured", "425 to 650 °C": "no growth of ZrSi2"}, "rev-vdW-DF2, if a metal atom can join or leave the film with one halogen, as at a kink": {"50 °C": "no growth of ZrSi2, with solid ZrCl3 favoured", "75 to 125 °C": "no growth of ZrSi2, with solid SiC favoured", "150 to 225 °C": "no growth of ZrSi2, with solid C favoured", "250 °C": "no growth of ZrSi2, with solid SiC favoured", "275 to 325 °C": "no growth of ZrSi2, with solid C favoured", "350 °C": "no growth of ZrSi2, with solid SiC favoured", "375 to 575 °C": "no growth of ZrSi2, with solid C favoured", "600 to 650 °C": "self-limited growth, with solid C favoured"}}, "one_simulated_cycle": {"about": "Cycle 14 of rev-vdW-DF2's simulation at 600 °C, on each nm². Only the largest amounts are given.", "doses": [{"dose": "ZrCp2Cl2", "gases_given_off_less_taken_up": {"H2(g)": 4.0, "ZrCp2Cl2(g)": -0.81, "ZrCl4(g)": 0.4, "HCl(g)": 0.036}, "left_after_its_purge": {"Si*": 6.6, "CCC*": 4.7, "C*": 0.2, "C2*": 0.19}, "change_in_solids": {"ZrSi(s)": 0.81, "ZrSi2(s)": -0.41}}, {"dose": "Si2Cl6", "gases_given_off_less_taken_up": {"ZrCl4(g)": 0.25, "Si2Cl6(g)": -0.17, "SiCl2(g)": 0.014}, "left_after_its_purge": {"Si*": 6.6, "CCC*": 4.7, "C*": 0.2, "C2*": 0.19}, "change_in_solids": {"ZrSi(s)": -0.81, "ZrSi2(s)": 0.57}}, {"dose": "H2", "gases_given_off_less_taken_up": {"H2(g)": -5.2, "C2H2(g)": 3.0, "C2H4(g)": 1.1, "CH3(g)": 0.023}, "left_after_its_purge": {"Si*": 6.6, "CCC*": 1.6, "C*": 1.2, "C2*": 0.36}, "change_in_solids": {}}]}, "simulated_window_up_to_400_°C": {"rev-vdW-DF2": "none", "r²SCAN+rVV10": "none", "optB88-vdW": "none", "RPBE": "none", "agreement": "No functional has one.", "rev-vdW-DF2, if every adsorbate crowds every other": "none", "rev-vdW-DF2, if a metal atom can join or leave the film with one halogen, as at a kink": "none"}}